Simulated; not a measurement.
{"formula": "YPO4", "space_group": "I4_1/amd", "property": "relaxed structure and ground state", "method": {"name": "vdW-DF-cx", "program": "VASP 6.6.1", "in_general": "The crystal is relaxed with density functional theory in VASP, a plane-wave PAW code, using vdW-DF-cx, a nonlocal van der Waals functional, with spin. DFT starts from a learned potential's guess (PET-MAD or PET-OMat) where that lies near the starting structure, and from the starting structure too where the guess goes far. A few collinear magnetic orders are tried wherever a moment survives, and the relaxation keeps the starting symmetry unless such an order lowers it. All this is at 0 K, for perfectly ordered crystals, without zero-point energy, spin–orbit coupling or a Hubbard U. VASP gives the energies, forces and stresses, and our own optimiser moves the atoms and the cell, with the stress corrected for the finite cutoff."}, "structure": {"origin_choice": 2, "cell": {"a": 6.896, "c": 6.025}, "sites": [["Y", "4a", 0, 0.75, 0.125], ["P", "4b", 0, 0.25, 0.375], ["O", "16h", 0, 0.0743, 0.2143]], "relaxed_in": "vdW-DF-cx", "starting_structure": "a measured one from the Crystallography Open Database", "before_relaxation": {"space_group": "I4_1/amd", "origin_choice": 2, "cell": {"a": 6.882, "c": 6.018}, "sites": [["Y", "4a", 0, 0.75, 0.125], ["P", "4b", 0, 0.25, 0.375], ["O", "16h", 0, 0.0749, 0.2147]]}}, "values": {"volume_Å3_per_atom": 11.94, "density_g_per_cm3": 4.26, "formation_energy_eV_per_atom": -3.148, "band_gap_eV": 6.01, "least_direct_gap_eV": 6.14, "magnetic_order": "none"}, "measured": ["Measured at an unlisted temperature: a = 6.882 Å and c = 6.018 Å (Milligan et al., Inorganica Chimica Acta 60, 39, 1982; COD 1530427). The relaxed volume is 0.5% larger. In the measured cell, the relaxed fractional coordinates put every atom within 0.01 Å of its measured place."], "notes_on_the_results": {"notes": ["Relaxed YPO₄: space group I4_1/amd, 12 atoms in the primitive cell, 11.94 Å³ per atom, 4.26 g/cm³", "Neighbours: Y has 8 O (4 at 2.30 and 4 at 2.38 Å) [distorted YO₈ triangular dodecahedron]. P has 4 O at 1.55 Å. O has 1 P at 1.55 Å and 2 Y at 2.30 and 2.38 Å. The shortest Y–Y distance is 3.76 Å.", "Formation energy: −3.148 eV per atom, from hcp Y (space group P6_3/mmc), black P (space group Cmce; measured enthalpies usually start from red P or else from white P, which lies higher) and O₂ molecules.", "Magnetism: no moments survive from a start with parallel spins.", "Band gap (vdW-DF-cx): 6.01 eV, indirect, from Γ to a point near k = (0.36, 0.36, 0). The least direct gap is 6.14 eV, at Γ. Here k is in the reciprocal axes of the conventional cell."]}, "run_times": {"this_calculation": ["VASP, vdW-DF-cx single point, 2 runs (12 atoms): 52 s (144 k-points) and 59 s (32 k-points, spin-polarised, light settings) on 16 vCPUs (Intel Xeon).", "The learned potential PET-OMat, finite-difference Hessian to precondition DFT's relaxation (12 atoms): 12 s on 4 vCPUs (AMD EPYC).", "VASP, vdW-DF-cx relaxation (12 atoms, 32 k-points, 3 steps): 78 s on 16 vCPUs (AMD EPYC).", "VASP, vdW-DF-cx single point with band energies (12 atoms, 4×4×4 k-mesh, bands at 99 k-points): 84 s on 16 vCPUs (AMD EPYC).", "Together these used 74 vCPU-minutes."]}}